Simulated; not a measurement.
{"formula": "GeSe2", "space_group": "I-42d", "property": "spin–orbit splittings at the band edges", "method": {"name": "r²SCAN with spin–orbit coupling", "program": "dft", "known_error": "In our tests on 11 semiconductors with no atom heavier than tellurium, r²SCAN's split-off energies were typically 5% under the measured ones (in Carrier and Wei, arXiv:cond-mat/0403409), while its gaps are usually too narrow, and its spin splittings have had only one test against measurement (Sakano et al., arXiv:1205.3005)."}, "notes": ["The bands, and so the gap, were made self-consistent with spin–orbit coupling, with no atom moved.", "Coordinates of k are in the reciprocal axes of the conventional cell.", "The remaining notes are on the crystal's structure and ground state.", "The gap in r²SCAN+rVV10 is typically 20 to 30% too narrow, by our tests."], "caution": "Some of these results are doubtful; see the notes after them.", "structure": {"cell": {"a": 5.798, "c": 9.629}, "sites": [["Ge", "4a", 0, 0, 0], ["Se", "8d", 0.2474, 0.25, 0.125]], "relaxed_in": "r²SCAN+rVV10", "starting_structure": "a calculated one from the Materials Project"}, "values": {"r²SCAN_gap_without_the_coupling_eV": 1.82, "r²SCAN_gap_with_the_coupling_eV": 1.75, "valence_top_at": "near k = (0.03, 0, 0)", "conduction_bottom_at": "near k = (0.01, 0, 0.95)", "valence_spin_splitting_meV": 25, "valence_spin_splitting_coefficient_α_eV_Å": 0.36, "conduction_spin_splitting_meV": 0}, "measured": ["Measured on GeSe2 (amorphous): optical gap 2.18 eV (298 K, Tauc gap).", "Measured on GeSe2 (amorphous): optical gap 2.24 eV (298 K, approximate).", "Measured on GeSe2 (amorphous): optical gap 2.2 eV (optical absorption)."], "ground_state": {"method": "r²SCAN+rVV10", "program": "dft", "energy_above_hull_meV_per_atom": 0, "magnetic_order": "none"}, "notes_on_the_results": {"notes": ["Without the coupling, the valence edge at Γ has three levels within 343 meV. With it, the second pair of levels there lies 284 meV lower than the first, and the third 588 meV lower. The closest fit to one threefold level has a split-off energy of 373 meV. That doesn't count as a value, since levels so far apart may be unrelated, and fit by chance.", "Without the coupling, the conduction edge isn't a threefold level that lies clear of the other bands, so it gets no split-off energy.", "Spins at the valence edge: the band's two branches lie 25 meV apart. The edge lies 0.034 Å⁻¹ from Γ, where time reversal makes them meet, and 5.6 meV higher than the band there. Near Γ they part by 2αk, with a linear coefficient α of 0.36 eV Å across [0 0 1] and next to nothing along it. The spins turn the opposite way to k as k goes round the point, in Dresselhaus's pattern. Their component along any one axis makes up at most 50% of their squared length, with each direction of k weighted by its splitting squared.", "Spins at the conduction edge: the band's two branches lie within 1 meV of each other. The edge lies 0.031 Å⁻¹ from the zone-boundary point k = (0, 0, 1), where time reversal makes them meet, and 6.9 meV lower than the band there. That is more than the splitting, so the edge has been moved by something else, and no Rashba coefficient describes it."]}, "run_times": {"this_property": ["r²SCAN single point, 2 runs (6 atoms): 6 s (75 k-points) and 13 s (245 k-points) on 4 vCPUs (AMD EPYC).", "r²SCAN single point with band energies, 2 runs (6 atoms, 75 k-points): 10 s (bands at 29 k-points) and 15 s (bands at 60 k-points) on 4 vCPUs (AMD EPYC).", "r²SCAN+SOC single point with band energies (6 atoms, 75 k-points, with a search for the band edges): 39 s on 16 vCPUs (AMD EPYC).", "Together these used 13 vCPU-minutes."]}}